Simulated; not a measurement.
{"formula": "Y4Ni11In20", "space_group": "C2/m", "property": "optical response and colour of a metal", "method": {"name": "r²SCAN", "program": "dft", "known_error": "In our tests on 21 metals, its reflectance near 633 nm missed the measured one by 4 percentage points in the median, but by 19 to 28 in copper, TiN and AuAl₂, and in an earlier test by 38 in VN."}, "notes": ["The spectrum is that of independent particles, without local fields or spin–orbit coupling. The free electrons' damping isn't calculated, but taken as 0.1 eV. The transitions between bands are smeared by 0.1 eV, and their lifetimes, which would smooth peaks and dips, are left out.", "A reflectance is a flat surface's at normal incidence, and the colour is that of its mirror reflection in daylight. They and ε are means over polarisations. The film is free-standing and has that mean ε, and the sunlight is AM1.5G. The sphere is far smaller than the wavelength, and a value for a range is a mean over photon energy.", "The lowest plasmon is taken as the first energy at which ε₁ rises through zero with an ε₂ under 2, or under 5 if that zero is sharp. The strongest peak of energy loss can lie far higher. Over 8 eV ε₁ often grazes zero, so the plasmon can be many eV wide, and another zero could have counted. Its energy hasn't been tested against measurement."], "structure": {"cell": {"a": 22.503, "b": 4.311, "c": 16.522, "beta": 124.69}, "sites": [["Y", "4i", 0.2718, 0, 0.6753], ["Y", "4i", 0.3818, 0, 0.1684], ["Ni", "2a", 0, 0, 0], ["Ni", "4i", 0.0056, 0, 0.694], ["Ni", "4i", 0.1525, 0, 0.3791], ["Ni", "4i", 0.2482, 0, 0.8838], ["Ni", "4i", 0.3657, 0, 0.3982], ["Ni", "4i", 0.4774, 0, 0.9001], ["In", "4i", 0.0405, 0, 0.8781], ["In", "4i", 0.1024, 0, 0.4917], ["In", "4i", 0.1107, 0, 0.1903], ["In", "4i", 0.1278, 0, 0.6961], ["In", "4i", 0.2037, 0, 0.0024], ["In", "4i", 0.2543, 0, 0.2096], ["In", "4i", 0.2977, 0, 0.4969], ["In", "4i", 0.3857, 0, 0.9489], ["In", "4i", 0.4364, 0, 0.71], ["In", "4i", 0.4906, 0, 0.405]], "relaxed_in": "r²SCAN", "starting_structure": "a measured one from the Crystallography Open Database"}, "values": {"unscreened_plasma_energy_of_free_electrons_eV": 3.37, "least_unscreened_plasma_energy_over_polarisations_eV": 1.88, "polarisation_of_plasmon_and_onset": "in the direction in which the crystal conducts best", "lowest_plasmon_eV": 12.64, "interband_onset_eV": null, "reflectance_percent": {"450 nm": 52, "550 nm": 52, "633 nm": 54, "650 nm": 54}, "permittivity_at_633_nm": {"ε1": 0.14, "ε2": 21}, "interband_ε2": {"0.5 eV": 75, "0.75 eV": 46, "1 eV": 35, "1.25 eV": 26, "1.5 eV": 24, "2 eV": 20, "3 eV": 18, "5 eV": 8.5}, "colour_CIELAB": {"L*": 78, "a*": 1, "b*": 0, "C*": 1}, "sunlight_absorbed_by_an_opaque_piece_percent": 41, "daylight_through_a_10_nm_film_percent": 23, "width_of_hyperbolic_range_eV": 0.0, "absorption_of_a_small_sphere_in_water_um2_per_um3": {"400 to 700 nm": 13, "700 to 1350 nm": 5.5}, "mean_interband_ε2_from_800_to_2500_nm": 38}, "ground_state": {"method": "r²SCAN", "program": "dft", "energy_above_hull_meV_per_atom": 11, "magnetic_order": "none"}, "notes_on_the_results": {"notes": ["The free electrons' plasma energy is 3.37 eV (5.1 along b, 2.1 at 19° from c and 1.9 at 16° from a). The plasmon is given for light polarised in the direction in which the crystal conducts best. That polarisation's ε₁ first rises through zero at 2.18 eV, but with an ε₂ of 17 that is too damped to count as a plasmon. The lowest zero that is sharp, or has little loss, is the plasmon at 12.64 eV.", "For light polarised in the direction in which the crystal conducts best, the ε₂ of the transitions between bands is already over 1 at 0.3 eV, the lowest energy that is looked at, so no onset is given. A clear window, in which it stays under 1 just above the plasmon, is looked for only where the plasmon lies under 5 eV.", "At 633 nm, by axis, ε is −0.55 + 19i along b, −0.04 + 24i nearly perpendicular to the bc plane and 1.0 + 19i at 4° from c. Depending on the polarisation, the reflectance runs from 51 to 57%, a contrast of 7 points by the unrounded values.", "The absorption of a small sphere of it in water has no strong, clear peak between 0.5 and 5 eV, but rises to 62 μm² per μm³ by 5 eV. The sphere's plasmon needs ε₁ near −3.5 and a small ε₂.", "From 0.51 eV to 2.88 eV, ε₁ is negative for one polarisation and positive for another. But to count as hyperbolic it has to be larger in size than ε₂ in both, and no such range is 0.05 eV wide. Within that stretch it comes nearest at 0.81 eV, where ε is −32 + 28i along b and 10 + 49i at 10° from a."]}, "run_times": {"this_property": ["r²SCAN single point with independent-particle optics (35 atoms, 120 k-points, 60-point k-mesh for the optics, 521 bands, k·p interpolation between the k-points): 4.5 min on 16 vCPUs (AMD EPYC)."]}}